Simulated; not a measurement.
{"formula": "La3Ru8P8", "space_group": "P4/mmm", "property": "Bader charges", "method": {"name": "r²SCAN, with Bader's analysis of the density", "program": "our DFT code", "known_error": "In our tests on over 100 crystals, our DFT code's and VASP's mean charges of an element differed by 0.01 e in the median, and by about 0.3 e at most, in perchlorates, where our DFT code's match a calculation with all the electrons."}, "notes": ["Sites are numbered by element in the order of the structure's list, and are given only where an element's atoms differ by 0.05 e or more.", "A Bader charge is not an oxidation state: in a salt it's usually smaller, and in an alloy it also counts how the atoms share the space.", "Our own script averages the atoms' charges, and gives any maximum of the density on a bond between two like atoms of a non-metal or metalloid to those atoms.", "Electrons between the atoms, as in an electride, count as an atom's unless the density has a maximum there."], "structure": {"cell": {"a": 5.679, "c": 10.854}, "sites": [["La", "1a", 0, 0, 0], ["La", "2e", 0, 0.5, 0.5], ["Ru", "8r", 0.251, 0.251, 0.2475], ["P", "2g", 0, 0, 0.3502], ["P", "2h", 0.5, 0.5, 0.3523], ["P", "4i", 0, 0.5, 0.1415]], "relaxed_in": "r²SCAN", "starting_structure": "a calculated one from the Open Quantum Materials Database"}, "values": {"mean_charges_e": {"La": 1.66, "Ru": -0.14, "P": -0.48}, "charges_of_unlike_sites_e": {"La1": 1.7, "La2": 1.63, "P1": -0.56, "P2": -0.59, "P3": -0.39}, "mean_basin_volumes_Å3": {"La": 21.4, "Ru": 16.9, "P": 18.7}}, "ground_state": {"method": "r²SCAN", "program": "our DFT code", "energy_above_hull_meV_per_atom": 34, "magnetic_order": "none"}, "run_times": {"this_property": ["Our DFT code, r²SCAN single point with Bader charges (19 atoms, 294 k-points): 19 s on 16 vCPUs (AMD EPYC)."]}}